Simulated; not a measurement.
{"formula": "AgAlBr4", "space_group": "P-42c", "property": "effective masses", "method": {"name": "r²SCAN+rVV10 without spin–orbit coupling or phonons, as the bare bands' conductivity masses, averaged over each edge's carriers at 300 K", "program": "The DFT code and BoltzTraP2 26.3.1", "known_error": "In our tests against HSE06 with spin–orbit coupling, r²SCAN's mean masses were 8% off for the electrons of 12 semiconductors and 13% off for the holes of nine, which were mostly too light."}, "notes": ["A carrier's mass is the harmonic mean over directions.", "The distance to the next band is the least at one k-point, among the states within 0.1 eV of the edge.", "A density-of-states mass gives the effective density of states at 300 K, and can lie under the conductivity mass where a band isn't parabolic.", "The remaining notes are on the crystal's structure and ground state.", "r²SCAN+rVV10 puts Cu's and Ag's filled d levels too high, so such a compound's gap is typically 1 to 2 eV too narrow, and can close."], "structure": {"cell": {"a": 5.866, "c": 11.084}, "sites": [["Ag", "2e", 0, 0, 0], ["Al", "2b", 0.5, 0, 0.25], ["Br", "8n", 0.2482, 0.2842, 0.6342]], "relaxed_in": "r²SCAN+rVV10", "starting_structure": "a calculated one, made by putting other elements into a structure from the Materials Project or the Crystallography Open Database and relaxing it with the learned potential PET-OMat"}, "values": {"electron_mass_mₑ": 0.35, "electron_masses_by_direction_mₑ": {"in the ab plane": 0.36, "along c": 0.33}, "electron_density_of_states_mass_mₑ": 0.34, "effective_density_of_conduction_states_at_300_K_per_cm3": 5e+18, "conduction_bottom_at": "Γ", "distance_to_the_next_conduction_band_eV": 1.49, "hole_mass_mₑ": 2.0, "hole_masses_by_direction_mₑ": {"in the ab plane": 2.6, "along c": 1.4}, "hole_density_of_states_mass_mₑ": 1.7, "effective_density_of_valence_states_at_300_K_per_cm3": 5.8e+19, "valence_top_at": "M", "distance_to_the_next_valence_band_eV": 0.04}, "ground_state": {"method": "r²SCAN+rVV10", "program": "dft", "energy_above_hull_meV_per_atom": 0, "magnetic_order": "none"}, "run_times": {"this_property": ["r²SCAN+rVV10 single point with band energies, 2 runs (12 atoms, 32 k-points): 20 s (bands at 24 k-points) and 29 s (bands at 29 k-points) on 4 vCPUs (Intel Xeon).", "r²SCAN+rVV10 single point with band energies, 4 runs (12 atoms, 32 k-points): from 14 s (bands at 102 k-points) to 53 s (bands at 320 k-points) on 16 vCPUs (Intel Xeon), summing to 1.9 min.", "BoltzTraP2, band interpolation and Boltzmann transport (12 atoms, 7 bands, 259 irreducible k-points): 9 s on 4 vCPUs (AMD EPYC).", "Together these used 35 vCPU-minutes."]}}